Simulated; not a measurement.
{"formula": "NiCo2O4", "space_group": "P4_122", "property": "Bader charges", "method": {"name": "r²SCAN+U (U = 2.4 eV on Ni and 2.3 eV on Co), with Bader's analysis of the density", "program": "our DFT code", "known_error": "In our tests on over 100 crystals, our DFT code's and VASP's mean charges of an element differed by 0.01 e in the median, and by about 0.3 e at most, in perchlorates, where our DFT code's match a calculation with all the electrons."}, "notes": ["Sites are numbered by element in the order of the structure's list, and are given only where an element's atoms differ by 0.05 e or more.", "A Bader charge is not an oxidation state: in a salt it's usually smaller, and in an alloy it also counts how the atoms share the space.", "Our own script averages the atoms' charges, and gives any maximum of the density on a bond between two like atoms of a non-metal or metalloid to those atoms.", "Electrons between the atoms, as in an electride, count as an atom's unless the density has a maximum there.", "The remaining notes are on the crystal's structure and ground state.", "r²SCAN+U can choose the wrong magnetic order, or give one to a crystal that really has none."], "caution": "The crystal's structure or ground state is in some doubt; see the notes after the results.", "structure": {"cell": {"a": 5.762, "c": 8.152}, "sites": [["Ni", "4a", 0, 0.2569, 0], ["Co", "4b", 0.5, 0.2547, 0], ["Co", "4c", 0.2473, 0.2473, 0.375], ["O", "8d", 0.0304, 0.2571, 0.7592], ["O", "8d", 0.2582, 0.4802, 0.9843]], "relaxed_in": "r²SCAN+U (U = 2.4 eV on Ni and 2.3 eV on Co)", "starting_structure": "a calculated one from the Open Quantum Materials Database"}, "values": {"mean_charges_e": {"Ni": 1.42, "Co": 1.46, "O": -1.09}, "charges_of_unlike_sites_e": {"Co1": 1.52, "Co2": 1.4}, "mean_basin_volumes_Å3": {"Ni": 7.7, "Co": 8.9, "O": 10.6}}, "ground_state": {"method": "r²SCAN+U", "program": "our DFT code", "energy_above_hull_meV_per_atom": 41, "magnetic_order": "ferromagnetic"}, "notes_on_the_results": {"notes": ["The remaining notes are on the crystal's structure and ground state.", "Another structure of this formula, one from the Materials Project in space group Imma, lies 21 meV per atom below the crystal.", "The ground state's Fermi level lies about 0.5 eV below a gap of about 1.5 eV, with 4 holes between them for every 28 atoms.", "The crystal comes out as a metal with its U, which suits insulators: a U favours moments, and an order of charges or orbitals that would open a gap can be missed."]}, "run_times": {"this_property": ["Our DFT code, r²SCAN+U single point with Bader charges (28 atoms, 360 k-points, spin-polarised): 2.8 min on 16 vCPUs (Intel Xeon)."]}}